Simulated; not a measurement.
{"property": "core-level binding energies and their shifts (XPS)", "surface": "bare W(110)", "species": "Si(OEt)4 (tetraethoxysilane), after a reaction on the surface. It is split into C6H15O3Si (bonded to the surface's W) and C2H5O (bonded to the surface's W). Within the adsorbate 1 Si–O bond opened.", "structure_from": "r²SCAN+rVV10 in our DFT code relaxed it, after a search with a learned potential. That search was for the whole adsorbate and met this product on the way, so other products may lie lower, and the barrier to it wasn't calculated. In that functional it lies at -3.04 eV from the clean slab and the free adsorbate.", "series": ["Core levels of the products of the adsorption of the compounds SiX4 on bare W(110), changing the ligands", "Core levels of the products of the adsorption of Si(OEt)4 on the close-packed faces of bare metals, changing the metal", "Core levels of the products of the adsorption of Si(OEt)4 on the metals, nitrides and oxides that meet in selective deposition, changing the surface"], "slab": "The slab was cut from the bulk crystal, with 4 atomic layers. The lowest 2 are held at the bulk's places. Here its cell has 64 W, Si, 8 C, 4 O and 20 H in all, on 1.13 nm², which makes 0.88 of the added species per nm².", "definition": "A binding energy is the energy that takes one electron out of that atom's core shell, with the other electrons relaxed and the nuclei held, as in the main line of an X-ray photoelectron spectrum (XPS). It counts from the Fermi level. For a shift from a gas, the clean face's work function is added. A shift is this line less the other, so that a positive one is a higher binding energy. Its initial-state part is the change in the depth of the shell's Kohn–Sham level without a hole, and its final-state part is the rest, which is negative where the hole is better screened. Satellites, multiplets and vibrations are left out.", "method": "Plane-wave PAW DFT in VASP 6.6.1, in r²SCAN, RPBE and PBEsol, all on that one structure, with a cutoff of 450 eV, real-space projectors, Gaussian smearing of 0.15 eV, a Γ-centred 3×3 mesh, and the Coulomb kernel cut off across the vacuum. The PAW files are W_sv_GW, Si_GW, C, O and H. Each energy is the difference of two self-consistent total energies, with and without the hole (ΔSCF). The hole is spherical and has no spin, and the rest of the core is frozen. The runs have no spin. The electron goes to the Fermi level. Our own classical correction, for a charge and its mirror image with the calculated dipole, takes out the repulsion of the hole's periodic images. Charges are Bader's, from critic2, and count the hole's own. They're only a rough guide to a shift, since a hole makes its atom's basin swell, and the border between two atoms of one element moves easily. So a species' gain of Bader electrons overstates what the hole draws from the slab, most of all where its atom is bonded to the surface. A bond here is a distance within about 0.4 Å of the sum of two covalent radii. For H that is 0.3 Å, so a line's fragment may be named without an H that bridges to the surface.", "scale": "The calculation gives only differences, so each functional is made to match one measured line of each element, which no shift depends on: Si 2p3/2 at 107.1 eV in SiH4 gas (our estimate from the 107.3 eV that Ozaki et al., 2016 give for Si 2p, which we take for the doublet's centre); O 1s at 539.9 eV in H2O gas (as given by Ozaki et al., 2016); C 1s at 290.84 eV in CH4 gas (as given by Wang and Chong, 2025); W 4f7/2 at 31.4 eV from the Fermi level in tungsten (as given by the X-Ray Data Booklet).", "known_errors": "Our lab check was on faces of metals, clean and with atoms or small molecules. r²SCAN missed 19 measured shifts of the substrate's own top atoms by 0.07 eV on average, or 20% of their mean size (RPBE by 0.06 eV and PBEsol by 0.06 eV), and by 0.1 at most, and had the right sign in 15 of the 15 of 0.2 eV or more. It missed 34 binding energies by 0.20 eV on average, or 0.05% (RPBE by 0.26 eV and PBEsol by 0.27 eV), and by 0.7 at most. In a change of those from one species or surface to another it missed by 0.29 eV, or 23% of the changes' mean size. That met our own marks. It had no case like this one, with such a species on this sort of substrate, so these values' errors may be larger. On the molecules by which we chose the PAW files, r²SCAN's shifts differed on average from those of all-electron PySCF, whose whole core relaxes, by 0.18 eV for Si (7%; 6 molecules; 0.11 eV in the final-state part alone), 0.03 eV for O (2%; 8 molecules; 0.05 eV in the final-state part alone), 0.05 eV for C (1%; 10 molecules; 0.03 eV in the final-state part alone) and 0.07 eV for W (1%; 4 molecules; 0.03 eV in the final-state part alone). In tests on Al, Cu or Ru, a line moved by 0.02 eV on average and 0.07 at most with the holes twice as far apart, at the same coverage (6 holes, in PBEsol); by 0.01 eV on average and 0.02 at most with a finer k-mesh (6 holes, in PBEsol); by 0.04 eV on average and 0.14 at most with a cutoff of 600 eV and exact projectors (6 holes, in r²SCAN). At the top of a tall species the holes' distance moved one by 0.11 eV. No thicker slab of a metal was tested. No shift of a surface species from a free molecule was checked against measurements, and such a one also has the error of the face's vacuum level. The lines are for this coverage, and include the field of the species in the other cells. In three PBEsol tests outside metals, a quarter of the coverage moved a line by 0.14 to 0.37 eV, or 14 to 27% of the species' change to the vacuum level. A line also depends on its structure: bonds 0.02 Å shorter moved one molecule's Hf 4f by 0.22 eV.", "substrate": {"about": "Its own lines are of a hole in a supercell of 64 atoms of the bulk crystal, at the slab's calculated lattice. The scales' crystals have lattices of their own, so even a pure metal's line can differ a little from the one that sets its scale.", "binding_energy_eV": {"W 4f7/2": {"r²SCAN": 31.39, "RPBE": 31.39, "PBEsol": 31.39}}, "clean_face's_work_function_eV": {"r²SCAN": 4.92, "RPBE": 4.68, "PBEsol": 4.92}, "work_function_with_the_species_in_r²SCAN_eV": 3.54}, "lines": [{"line": "Si 2p3/2", "atom": "Si1", "which_is": "Si in C6H15O3Si, bonded to 3 O, and to W of the surface", "atoms_like_it_with_itself": 1, "bond_lengths_ang": {"O": [1.64, 1.74, 1.74], "surface W": [2.5]}, "height_over_the_clean_face's_outermost_heavy_atom_ang": 2.2, "binding_energy_eV": {"r²SCAN": 101.07, "RPBE": 101.06, "PBEsol": 101.06}, "shifts": [{"from": "free Si(OEt)4's Si bonded to 4 O", "eV": {"r²SCAN": -1.52, "RPBE": -1.57, "PBEsol": -1.38}, "initial-state_part_in_r²SCAN_eV": 1.42, "final-state_part_in_r²SCAN_eV": -2.94}], "in_r²SCAN": {"bader_charge_without_and_with_the_hole_e": [1.94, 1.74], "species'_gain_of_bader_electrons_with_the_hole": 0.96, "correction_for_the_hole's_images_already_included_eV": -0.01}}, {"line": "O 1s", "atom": "O2", "which_is": "O in C2H5O, bonded to C, and to W of the surface", "atoms_like_it_with_itself": 1, "bond_lengths_ang": {"C": [1.41], "surface W": [1.87]}, "height_over_the_clean_face's_outermost_heavy_atom_ang": 2.2, "binding_energy_eV": {"r²SCAN": 531.04, "RPBE": 531.08, "PBEsol": 531.25}, "shifts": [{"from": "free Si(OEt)4's O bonded to C and Si", "eV": {"r²SCAN": -1.6, "RPBE": -1.67, "PBEsol": -1.5}, "initial-state_part_in_r²SCAN_eV": 1.88, "final-state_part_in_r²SCAN_eV": -3.48}], "in_r²SCAN": {"bader_charge_without_and_with_the_hole_e": [-1.15, -0.73], "species'_gain_of_bader_electrons_with_the_hole": 0.57, "correction_for_the_hole's_images_already_included_eV": -0.01}}, {"line": "C 1s", "atom": "C3", "which_is": "C in C6H15O3Si, bonded to 2 H, O and C", "atoms_like_it_with_itself": 1, "bond_lengths_ang": {"H": [1.09, 1.1], "O": [1.43], "C": [1.51]}, "height_over_the_clean_face's_outermost_heavy_atom_ang": 3.9, "doubt": "With a hole in every cell the work function is under 2 eV, so the species probably draws too many electrons. In one such test, putting the holes twice as far apart cut those by 30%, and the line by 0.11 eV.", "binding_energy_eV": {"r²SCAN": 286.49, "RPBE": 286.49, "PBEsol": 286.46}, "shifts": [{"from": "free Si(OEt)4's C bonded to 2 H, O and C", "eV": {"r²SCAN": -0.59, "RPBE": -0.7, "PBEsol": -0.61}, "initial-state_part_in_r²SCAN_eV": 1.19, "final-state_part_in_r²SCAN_eV": -1.78}], "in_r²SCAN": {"bader_charge_without_and_with_the_hole_e": [0.53, -0.54], "species'_gain_of_bader_electrons_with_the_hole": 0.54, "correction_for_the_hole's_images_already_included_eV": -0.11}}, {"line": "C 1s", "atom": "C4", "which_is": "C in C6H15O3Si, bonded to 2 H, O and C", "atoms_like_it_with_itself": 2, "bond_lengths_ang": {"H": [1.1, 1.1], "O": [1.44], "C": [1.51]}, "height_over_the_clean_face's_outermost_heavy_atom_ang": 3.1, "binding_energy_eV": {"r²SCAN": 286.29, "RPBE": 286.25, "PBEsol": 286.24}, "shifts": [{"from": "free Si(OEt)4's C bonded to 2 H, O and C", "eV": {"r²SCAN": -0.79, "RPBE": -0.95, "PBEsol": -0.84}, "initial-state_part_in_r²SCAN_eV": 1.57, "final-state_part_in_r²SCAN_eV": -2.36}], "in_r²SCAN": {"bader_charge_without_and_with_the_hole_e": [0.45, -0.6], "species'_gain_of_bader_electrons_with_the_hole": 0.54, "correction_for_the_hole's_images_already_included_eV": -0.04}}, {"line": "O 1s", "atom": "O5", "which_is": "O in C6H15O3Si, bonded to C and Si, and to W of the surface", "atoms_like_it_with_itself": 2, "bond_lengths_ang": {"C": [1.44], "Si": [1.74], "surface W": [2.22]}, "height_over_the_clean_face's_outermost_heavy_atom_ang": 2.3, "binding_energy_eV": {"r²SCAN": 532.21, "RPBE": 532.2, "PBEsol": 532.35}, "shifts": [{"from": "free Si(OEt)4's O bonded to C and Si", "eV": {"r²SCAN": -0.43, "RPBE": -0.55, "PBEsol": -0.4}, "initial-state_part_in_r²SCAN_eV": 2.27, "final-state_part_in_r²SCAN_eV": -2.7}], "in_r²SCAN": {"bader_charge_without_and_with_the_hole_e": [-1.37, -0.83], "species'_gain_of_bader_electrons_with_the_hole": 0.58, "range_of_the_like_atoms'_initial-state_shifts_from_this_one_eV": [0.0, 0.12], "correction_for_the_hole's_images_already_included_eV": -0.02}}, {"line": "O 1s", "atom": "O6", "which_is": "O in C6H15O3Si, bonded to C and Si", "atoms_like_it_with_itself": 1, "bond_lengths_ang": {"C": [1.43], "Si": [1.64]}, "height_over_the_clean_face's_outermost_heavy_atom_ang": 3.7, "binding_energy_eV": {"r²SCAN": 531.89, "RPBE": 531.86, "PBEsol": 531.99}, "shifts": [{"from": "free Si(OEt)4's O bonded to C and Si", "eV": {"r²SCAN": -0.75, "RPBE": -0.89, "PBEsol": -0.76}, "initial-state_part_in_r²SCAN_eV": 1.39, "final-state_part_in_r²SCAN_eV": -2.14}], "in_r²SCAN": {"bader_charge_without_and_with_the_hole_e": [-1.38, -0.81], "species'_gain_of_bader_electrons_with_the_hole": 0.66, "correction_for_the_hole's_images_already_included_eV": -0.07}}, {"line": "C 1s", "atom": "C7", "which_is": "C in C6H15O3Si, bonded to 3 H and C", "atoms_like_it_with_itself": 3, "bond_lengths_ang": {"H": [1.09, 1.09, 1.1], "C": [1.5]}, "height_over_the_clean_face's_outermost_heavy_atom_ang": 3.6, "binding_energy_eV": {"r²SCAN": 284.91, "RPBE": 284.94, "PBEsol": 284.87}, "shifts": [{"from": "free Si(OEt)4's C bonded to 3 H and C", "eV": {"r²SCAN": -0.6, "RPBE": -0.75, "PBEsol": -0.65}, "initial-state_part_in_r²SCAN_eV": 1.43, "final-state_part_in_r²SCAN_eV": -2.03}], "in_r²SCAN": {"bader_charge_without_and_with_the_hole_e": [-0.02, -1.12], "species'_gain_of_bader_electrons_with_the_hole": 0.48, "range_of_the_like_atoms'_initial-state_shifts_from_this_one_eV": [-0.29, 0.02], "correction_for_the_hole's_images_already_included_eV": -0.06}}, {"line": "C 1s", "atom": "C8", "which_is": "C in C2H5O, bonded to 2 H, O and C", "atoms_like_it_with_itself": 1, "bond_lengths_ang": {"H": [1.1, 1.1], "O": [1.41], "C": [1.51]}, "height_over_the_clean_face's_outermost_heavy_atom_ang": 3.3, "binding_energy_eV": {"r²SCAN": 286.33, "RPBE": 286.32, "PBEsol": 286.31}, "shifts": [{"from": "free Si(OEt)4's C bonded to 2 H, O and C", "eV": {"r²SCAN": -0.75, "RPBE": -0.88, "PBEsol": -0.76}, "initial-state_part_in_r²SCAN_eV": 1.46, "final-state_part_in_r²SCAN_eV": -2.21}], "in_r²SCAN": {"bader_charge_without_and_with_the_hole_e": [0.53, -0.55], "species'_gain_of_bader_electrons_with_the_hole": 0.54, "correction_for_the_hole's_images_already_included_eV": -0.04}}, {"line": "C 1s", "atom": "C9", "which_is": "C in C2H5O, bonded to 3 H and C", "atoms_like_it_with_itself": 1, "bond_lengths_ang": {"H": [1.09, 1.09, 1.09], "C": [1.51]}, "height_over_the_clean_face's_outermost_heavy_atom_ang": 3.8, "binding_energy_eV": {"r²SCAN": 284.95, "RPBE": 285.01, "PBEsol": 284.95}, "shifts": [{"from": "free Si(OEt)4's C bonded to 3 H and C", "eV": {"r²SCAN": -0.56, "RPBE": -0.68, "PBEsol": -0.57}, "initial-state_part_in_r²SCAN_eV": 1.32, "final-state_part_in_r²SCAN_eV": -1.88}], "in_r²SCAN": {"bader_charge_without_and_with_the_hole_e": [-0.01, -1.1], "species'_gain_of_bader_electrons_with_the_hole": 0.48, "correction_for_the_hole's_images_already_included_eV": -0.09}}, {"line": "W 4f7/2", "atom": "W10", "which_is": "surface W bonded to 10 W, and to O of the species", "atoms_like_it_with_itself": 2, "bond_lengths_ang": {"W": "2.73 to 3.22", "species O": [2.18]}, "height_over_the_clean_face's_outermost_heavy_atom_ang": 0.1, "binding_energy_eV": {"r²SCAN": 31.33, "RPBE": 31.34, "PBEsol": 31.35}, "shifts": [{"from": "the substrate's own line", "eV": {"r²SCAN": -0.06, "RPBE": -0.06, "PBEsol": -0.04}, "initial-state_part_in_r²SCAN_eV": 0.12, "final-state_part_in_r²SCAN_eV": -0.18}], "in_r²SCAN": {"bader_charge_without_and_with_the_hole_e": [0.3, -0.28], "correction_for_the_hole's_images_already_included_eV": 0.0}}, {"line": "W 4f7/2", "atom": "W11", "which_is": "surface W bonded to 10 W, and to O of the species", "atoms_like_it_with_itself": 1, "bond_lengths_ang": {"W": "2.73 to 3.32", "species O": [1.87]}, "height_over_the_clean_face's_outermost_heavy_atom_ang": 0.3, "binding_energy_eV": {"r²SCAN": 31.86, "RPBE": 31.83, "PBEsol": 31.83}, "shifts": [{"from": "the substrate's own line", "eV": {"r²SCAN": 0.47, "RPBE": 0.44, "PBEsol": 0.44}, "initial-state_part_in_r²SCAN_eV": 0.55, "final-state_part_in_r²SCAN_eV": -0.08}], "in_r²SCAN": {"bader_charge_without_and_with_the_hole_e": [0.55, 0.0], "correction_for_the_hole's_images_already_included_eV": 0.0}}, {"line": "W 4f7/2", "atom": "W12", "which_is": "surface W bonded to 10 W, and to Si of the species", "atoms_like_it_with_itself": 1, "bond_lengths_ang": {"W": "2.69 to 3.22", "species Si": [2.5]}, "height_over_the_clean_face's_outermost_heavy_atom_ang": 0.0, "binding_energy_eV": {"r²SCAN": 30.85, "RPBE": 30.89, "PBEsol": 30.9}, "shifts": [{"from": "the substrate's own line", "eV": {"r²SCAN": -0.54, "RPBE": -0.51, "PBEsol": -0.49}, "initial-state_part_in_r²SCAN_eV": -0.45, "final-state_part_in_r²SCAN_eV": -0.09}], "in_r²SCAN": {"bader_charge_without_and_with_the_hole_e": [0.0, -0.67], "correction_for_the_hole's_images_already_included_eV": 0.0}}], "agreement_of_the_functionals": {"shifts_whose_sign_they_agree_on": 11, "shifts_whose_sign_they_disagree_on": 0, "other_shifts_within_0.1_eV_of_zero_in_one_or_more": 1, "their_mean_span": "0.12 eV, or 16% of the shifts' mean size"}, "clean_face's_top_atoms'_binding_energies_in_r²SCAN_eV": ["W bonded to 10 W, 0.0 Å deep: 31.16", "W bonded to 14 W, 2.2 Å deep: 31.40"], "structure": {"about": "In Å, with z along the outward normal. The atoms with lines are numbered, and the rest of the species and the slab's nearest atoms follow.", "cell_ang": [[10.951, 0.0, 0.0], [-3.65, 10.325, 0.0], [0.0, 0.0, 22.0]], "atoms": ["Si1 0.00 0.00 0.00", "O2 -2.17 2.10 -0.02", "C3 -1.97 -0.64 1.77", "C4 1.82 -1.90 0.92", "O5 1.58 -0.72 0.13", "O6 -0.62 -0.22 1.50", "C7 1.49 3.48 1.38", "C8 -2.24 2.92 1.12", "C9 -3.66 2.95 1.66", "W10 0.79 1.94 -2.09", "W11 -2.01 1.92 -1.88", "W12 -1.08 -0.68 -2.15", "C -2.01 -2.12 2.07", "H -1.35 -2.37 2.90", "H -1.70 -2.70 1.19", "H -3.03 -2.43 2.32", "H -2.32 -0.06 2.62", "H -2.60 -0.41 0.91", "C 1.61 2.01 1.07", "O 0.64 1.61 0.06", "H 2.25 3.76 2.11", "H 1.65 4.08 0.48", "H 0.51 3.72 1.79", "H 2.60 1.76 0.69", "H 1.40 1.40 1.96", "C 2.27 -1.52 2.31", "H 3.17 -0.90 2.26", "H 1.48 -0.97 2.83", "H 2.50 -2.42 2.88", "H 2.60 -2.47 0.40", "H 0.91 -2.51 0.93", "H -4.00 1.95 1.91", "H -3.70 3.57 2.56", "H -4.34 3.37 0.91", "H -1.90 3.93 0.85", "H -1.55 2.50 1.86", "W 1.73 -0.73 -2.09", "W -0.15 0.63 -4.30", "W 2.60 -3.27 -2.18", "W -3.79 -0.67 -2.19", "W -1.98 -1.99 -4.37", "W -0.13 4.51 -2.21", "W 3.52 1.92 -2.20", "W -4.72 1.91 -2.20", "W 1.69 3.20 -4.35", "W -0.15 -3.26 -2.18", "W -2.88 4.53 -2.20", "W 2.61 4.49 -2.19", "W -1.04 3.18 -4.32", "W -2.87 0.60 -4.34", "W -2.87 -3.24 -2.19", "W 0.76 -1.96 -4.33", "W 2.58 0.62 -4.33", "W -3.76 3.18 -4.32", "W -5.61 4.49 -2.17"]}, "run_times": ["the ground state of a slab in VASP, in PBEsol and then RPBE and then r²SCAN (97 atoms): 3,859 s on 16 vCPUs (AMD EPYC).", "a core hole of a slab in VASP, in PBEsol and then RPBE and then r²SCAN, 12 runs (97 atoms): 4,845 to 21,026 s each on 16 vCPUs (AMD EPYC, Intel Xeon)."]}